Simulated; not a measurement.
{"formula": "EuRuO4", "space_group": "Pbcn", "property": "Bader charges", "method": {"name": "r²SCAN, with Bader's analysis of the density", "program": "our DFT code", "known_error": "In our tests on over 100 crystals, our DFT code's and VASP's mean charges of an element differed by 0.01 e in the median, and by about 0.3 e at most, in perchlorates, where our DFT code's match a calculation with all the electrons."}, "notes": ["A Bader charge is not an oxidation state: in a salt it's usually smaller, and in an alloy it also counts how the atoms share the space.", "Our own script averages the atoms' charges, and gives any maximum of the density on a bond between two like atoms of a non-metal or metalloid to those atoms.", "The remaining notes are on the crystal's structure and ground state.", "r²SCAN puts Eu's filled 4f levels too high, which narrows the gap of a compound of divalent Eu or closes it, and its volume can be 5% too small. It also binds trivalent Eu too weakly, by about 0.6 eV for each Eu atom beyond its usual error, in our test against measurement.", "Beside the open 4f shell of trivalent Ce, Eu or Yb, the gap in r²SCAN usually opens at the 4f levels, and was 4 to 8 times too narrow in our tests on five oxides.", "r²SCAN can choose the wrong magnetic order, or give one to a crystal that really has none."], "caution": "The crystal's structure or ground state is in some doubt; see the notes after the results.", "values": {"mean_charges_e": {"Eu": 2.12, "Ru": 2.14, "O": -1.07}, "mean_basin_volumes_Å3": {"Eu": 15.9, "Ru": 9.9, "O": 13.9}}, "structure": {"cell": {"a": 5.184, "b": 12.388, "c": 5.055}, "sites": [["Eu", "4c", 0, 0.1645, 0.25], ["Ru", "4c", 0, 0.4293, 0.25], ["O", "8d", 0.2046, 0.4548, 0.564], ["O", "8d", 0.218, 0.3216, 0.1132]], "relaxed_in": "r²SCAN", "starting_structure": "a guess, made by putting other elements into another crystal's structure, and relaxing or resizing it with learned potentials"}, "ground_state": {"method": "r²SCAN", "program": "our DFT code", "energy_above_hull_meV_per_atom": 0, "magnetic_order": "antiferromagnetic"}, "notes_on_the_results": {"notes": ["The remaining notes are on the crystal's structure and ground state.", "Its Eu has a moment of about 6 μB, which marks it as trivalent, or nearly so. The real trivalent ion has no moment in its ground state, since its orbital moment, which is left out here, cancels its spin. r²SCAN also puts its one empty majority-spin 4f level at or just above the Fermi level, which closes any real gap or makes it far too narrow.", "The ground state leaves out spin–orbit coupling, which is strong on Ru, and can change or remove the moments, and with them the order and any gap."]}, "run_times": {"this_property": ["Our DFT code, r²SCAN single point with Bader charges (24 atoms, 150 k-points, spin-polarised): 2.8 min on 16 vCPUs (Intel Xeon)."]}}